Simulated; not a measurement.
{"formula": "Y2IrGe2", "space_group": "P4/mbm", "property": "Mössbauer parameters", "of": {"nucleus": "193Ir"}, "method": {"name": "r²SCAN", "program": "dft", "known_error": "These runs use's own PAW data, which differ from the ground state's."}, "notes": ["Spin–orbit coupling is left out, which can move the gradients at and beside Ir. In our tests it moved some heavy elements' by next to nothing, and Bi's in Bi₂Se₃ by over half."], "caution": "The crystal's structure or ground state is in some doubt; see the notes after the results.", "values": {"sites": {"Ir": {"isomer_shift_mm_per_s": -0.49, "quadrupole_splitting_mm_per_s": -0.23, "Vzz_1e21_V_per_m2": -1.52, "asymmetry": 0, "Vzz_axis": "along c"}}}, "structure": {"cell": {"a": 6.665, "c": 4.446}, "sites": [["Y", "4g", 0.1749, 0.6749, 0], ["Ir", "2b", 0, 0, 0.5], ["Ge", "4h", 0.3642, 0.8642, 0.5]], "relaxed_in": "r²SCAN", "starting_structure": "a calculated one from the Open Quantum Materials Database"}, "ground_state": {"method": "r²SCAN", "program": "dft", "energy_above_hull_meV_per_atom": 49, "magnetic_order": "none"}, "notes_on_the_results": {"notes": ["The parameters are for atoms at rest. Velocities are for the γ ray of 73 keV. The splitting has the sign of eQVzz, for the ground level's tabulated quadrupole moment Q of +751 mb (Stone, IAEA, INDC(NDS)-0833, 2021).", "At Ir, a coarser mesh of k-points changes the quadrupole splitting by 0.03 mm/s.", "By Löwdin's projections in the DFT code, Ir's d orbitals hold 8.07 electrons, and dxy + dx²−y² − (dxz + dyz)/2 − dz² is −0.33, with z along the axis of Vzz. These counts move charge from anions to cations, so they compare only between sites with like neighbours, and to about 0.03 electron. A positive imbalance makes Vzz more positive, but uneven p orbitals, which aren't counted, often outweigh it.", "The isomer shift is against Ir metal, from the density at the nucleus by a straight line that is fitted to the measured shifts of 7 sites. So few sites make the known error itself unsure, and five of them are complex ions, which we calculated in salts of our own choice.", "The remaining notes are on the crystal's structure and ground state.", "The crystal lies 49 meV per atom above another structure of this formula, one from Alexandria in space group C2/m."]}, "run_times": {"this_property": ["r²SCAN single point with electric field gradients (10 atoms, 1,944 k-points): 58 s on 4 vCPUs (Intel Xeon).", "r²SCAN single point with electric field gradients on a coarser k-mesh as a check (10 atoms, 980 k-points): 43 s on 4 vCPUs (Intel Xeon).", "r²SCAN single point (10 atoms, 432 k-points): 45 s on 4 vCPUs (Intel Xeon).", "Together these used 9.7 vCPU-minutes."]}}